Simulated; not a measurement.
{"formula": "MgNb2S4", "space_group": "Pnnm", "property": "surface energy and band edges", "of": {"face": "(1 3 0)", "termination": "S, with S at 0.54 Å and 2 Nb at 0.69 Å beneath it as cut"}, "method": {"name": "r²SCAN on a slab, with HSE06 for the band edges that are marked so", "program": "dft", "known_error": "In our tests on ten faces, ionisation energies were on average 0.4 eV off in HSE06 and 0.8 in r²SCAN, and up to 1.1 and 1.7 too low (MgO), and seven faces' affinities 0.3 and 0.4 eV off on average, and up to 0.9 and 1.2; the surface energy is untested."}, "notes": ["The band edges given are the crystal's own.", "The surface stress is rough: in our test on one face of a metal, it went from 0.8 to 1.9 N/m with the mesh and the thickness.", "The slab is bare and stoichiometric. A learned potential (PET-OMat) chose its cut and starting positions, from which r²SCAN relaxed it, with its middle held. A reconstruction may have been missed."], "caution": "Some of these results are doubtful; see the notes after them.", "structure": {"cell": {"a": 5.802, "b": 12.895, "c": 3.386}, "sites": [["Mg", "2a", 0, 0, 0], ["Nb", "4g", 0.0077, 0.2519, 0], ["S", "4g", 0.3273, 0.8714, 0], ["S", "4g", 0.3261, 0.6275, 0]], "relaxed_in": "r²SCAN", "starting_structure": "a guess, made by putting other elements into another crystal's structure, and relaxing or resizing it with learned potentials", "slab": {"atoms": 70, "thickness_A": 17.3, "surface_cell": {"a": 3.39, "b": 21.66, "gamma": 90.0}}}, "values": {"surface_energy_J_per_m2": 1.08, "ionisation_energy_eV": 4.65, "electron_affinity_eV": 4.02, "ionisation_energy_hse06_eV": 4.84, "electron_affinity_hse06_eV": 3.91, "work_function_eV": 4.58, "gap_at_face_eV": 0.0, "tensile_surface_stress_averaged_over_directions_N_per_m": 1.7, "outer_atoms_move_out_from_slab_middle_A": {"S": 0.0}}, "ground_state": {"method": "r²SCAN", "program": "dft", "energy_above_hull_meV_per_atom": 0, "magnetic_order": "none"}, "notes_on_the_results": {"notes": ["The face has states of its own at the Fermi level. Moments or a larger reconstruction could open a gap and lower the energy.", "HSE06 was run on a mesh that is coarse for a slab with no gap, so its band edges are less sure.", "The cut breaks 8.2 Mg–S (2.52 to 2.57 Å) and 8.2 Nb–S (2.51 to 2.52 Å) bonds per nm², besides 5.5 Nb–Nb (3.36 Å) contacts, for the two new faces together.", "The remaining notes are on the crystal's structure and ground state.", "At its size, the gap in r²SCAN is typically 20 to 40% too narrow, by our tests, and can be under half the real one."]}, "run_times": {"this_property": ["The learned potential PET-OMat, first guess at the structure, which DFT may not use (14 atoms): 10 s on 4 vCPUs (AMD EPYC).", "The learned potential PET-OMat, screening and relaxations of candidate slabs, 3 runs (at most 128 atoms): from 60 s (1 face) to 4.7 min (15 faces) on 16 vCPUs, summing to 7.1 min.", "r²SCAN relaxation in a fixed cell, 11 runs (cell with vacuum): from 14 s (28 atoms, 14 k-points, 6 steps) to 84 s (70 atoms, 22 k-points, 5 steps) on 16 vCPUs, summing to 8.9 min.", "r²SCAN single point, 14 runs: from 8 s (28 atoms, 25 k-points, cell with vacuum) to 4.2 min (70 atoms, 48 k-points, cell with vacuum) on 16 vCPUs, summing to 14 min.", "r²SCAN single point, 2 runs (28 atoms, cell with vacuum): 30 s (9 k-points) and 52 s (12 k-points) on 4 vCPUs (Intel Xeon).", "r²SCAN single point with band energies (56 atoms, 25 k-points, bands at 13 k-points, cell with vacuum): 70 s on 16 vCPUs (Intel Xeon).", "r²SCAN single point with band energies, 2 runs (14 atoms, bands at 1 k-point): 13 s (64 k-points) and 14 s (135 k-points) on 4 vCPUs (Intel Xeon).", "HSE06 single point with band energies (14 atoms, 64 k-points, bands at 4 k-points): 29 s on 16 vCPUs (AMD EPYC).", "HSE06 single point (14 atoms, 64 k-points): 54 s on 16 vCPUs (AMD EPYC).", "HSE06 single point, 4 runs (cell with vacuum): from 59 s (28 atoms, 9 k-points) to 4.7 min (56 atoms, 6 k-points) on 16 vCPUs, summing to 9.8 min.", "Together these used 11 vCPU-hours.", "These runs were for 4 cuts of its faces together."]}}